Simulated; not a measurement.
{"formula": "MgSiP2", "space_group": "Pna2_1", "property": "lattice thermal conductivity", "of": {"temperature_K": 600}, "method": {"name": "the phonons' Boltzmann equation with three-phonon, four-phonon and isotope scattering, and wave-like tunnelling between branches, on forces from r²SCAN", "program": "The DFT code, phono3py 4.13 and FourPhonon 1.3, with our own scripts for the force constants", "known_error": "In our test of r²SCAN near 300 K on 44 crystals that are bonded in three dimensions, it lay typically 13% above single crystals' measured values and 50% above polycrystals', and one in ten was off by a factor of 2."}, "notes": ["The crystal is taken as perfectly ordered, and any mixing of its elements on one kind of site, as in a solid solution, would usually lower the conductivity, and greatly if their masses differ widely.", "The conductivity is a mean over directions, for the perfect lattice as it is at 0 K, whether or not that survives to this temperature.", "The force constants were fitted to the forces in 86 randomly displaced supercells, with Born charges found by perturbation theory with r²SCAN.", "The strongest bonds set the cubic forces' share, which says little of a loosely held atom.", "The carriers' medians are weighted by the heat that each mode carries, and that of the free path needn't be the product of the other two. These medians follow whichever modes still carry the heat, so more scattering can raise them.", "Branches are counted from the lowest at each wavevector.", "The phonons' mesh has 441 wavevectors, and a listed mode's share of the heat is that of all its equivalent wavevectors together. The modes nearest Γ also stand for the longer waves that the mesh misses, so their shares, and those of the lowest frequencies, depend on the mesh.", "Tunnelling between branches is in the conductivity, and is left out of the shares of the heat and of the medians.", "The grains' walls are taken to scatter every phonon. The values by axis within one grain have the bulk crystal's tunnelling.", "An element's sites are numbered in the order in which the structure lists them.", "Wavevectors q are in the reciprocal axes of the conventional cell.", "The remaining notes are on the crystal's structure and ground state.", "The gap in r²SCAN is typically 20 to 30% too narrow, by our tests."], "values": {"conductivity_W_per_m_K": 9.8, "conductivity_by_axis_W_per_m_K": {"a": 9.4, "b": 10, "c": 9.5}, "isotopically_pure_conductivity_W_per_m_K": 9.9, "conductivity_in_100_nm_grains_W_per_m_K": 5.4, "conductivity_by_axis_within_one_100_nm_grain_W_per_m_K": {"a": 5.2, "b": 5.8, "c": 5.2}, "frequency_below_which_heat_is_carried_in_100_nm_grains_cm-1": {"50%": 89, "90%": 231}, "percent_of_heat_by_the_lowest_three_branches_in_100_nm_grains": 56, "lattice_thermal_diffusivity_mm2_per_s": 5.2, "isochoric_heat_capacity_MJ_per_m3_K": 1.88, "heat_carriers": {"median_free_path_nm": 89, "median_speed_km_per_s": 3.7, "median_lifetime_ps": 19, "percent_of_heat_capacity_that_carries_half_the_heat": 0.66}, "frequency_below_which_heat_is_carried_cm-1": {"50%": 65, "90%": 182}, "percent_of_heat_by_frequency_cm-1": {"0 to 50": 32, "50 to 75": 27, "75 to 100": 16, "100 to 125": 6, "125 to 150": 4, "150 to 175": 4, "175 to 200": 3, "200 to 225": 2, "225 to 250": 2, "over 250": 4}, "percent_of_heat_by_branch": {"1": 26, "2": 27, "3": 21, "4": 3, "5": 1, "6": 1, "7 to 48": 20}, "modes_that_carry_the_most_heat": [{"branch": 3, "at": "q = (1/7, 1/7, 1/9)", "equivalent_wavevectors": 8, "frequency_cm-1": 82, "speed_km_per_s": 7.1, "lifetime_ps": 17, "percent_of_heat": 3.0}, {"branch": 3, "at": "q = (0, 0, 1/9)", "equivalent_wavevectors": 2, "frequency_cm-1": 48, "speed_km_per_s": 8.0, "lifetime_ps": 43, "percent_of_heat": 2.6}, {"branch": 3, "at": "q = (0, 1/7, 1/9)", "equivalent_wavevectors": 4, "frequency_cm-1": 63, "speed_km_per_s": 7.4, "lifetime_ps": 27, "percent_of_heat": 2.6}, {"branch": 3, "at": "q = (1/7, 0, 0)", "equivalent_wavevectors": 2, "frequency_cm-1": 53, "speed_km_per_s": 7.1, "lifetime_ps": 38, "percent_of_heat": 2.5}, {"branch": 2, "at": "q = (0, 1/7, 0)", "equivalent_wavevectors": 2, "frequency_cm-1": 26, "speed_km_per_s": 4.4, "lifetime_ps": 130, "percent_of_heat": 2.4}, {"branch": 2, "at": "q = (1/7, 1/7, 1/9)", "equivalent_wavevectors": 8, "frequency_cm-1": 47, "speed_km_per_s": 4.2, "lifetime_ps": 39, "percent_of_heat": 2.4}, {"branch": 3, "at": "q = (1/7, 0, 1/9)", "equivalent_wavevectors": 4, "frequency_cm-1": 65, "speed_km_per_s": 6.8, "lifetime_ps": 25, "percent_of_heat": 2.3}, {"branch": 2, "at": "q = (1/7, 0, 0)", "equivalent_wavevectors": 2, "frequency_cm-1": 31, "speed_km_per_s": 4.1, "lifetime_ps": 96, "percent_of_heat": 2.1}], "heat_capacity_weighted_anharmonic_linewidth_percent_of_frequency": 1.5, "cubic_forces_at_classical_thermal_displacements_percent_of_harmonic": 24, "four_phonon_percent_of_heat_carrying_phonons_scattering": 13, "tunnelling_percent_of_conductivity": 3}, "structure": {"cell": {"a": 6.574, "b": 8.04, "c": 6.349}, "sites": [["Mg", "4a", 0.0881, 0.1205, 0], ["Si", "4a", 0.0694, 0.626, 0.0038], ["P", "4a", 0.0524, 0.6072, 0.3593], ["P", "4a", 0.1029, 0.1458, 0.3997]], "relaxed_in": "r²SCAN", "starting_structure": "a calculated one from the Alexandria database"}, "ground_state": {"method": "r²SCAN", "program": "dft", "energy_above_hull_meV_per_atom": 0, "magnetic_order": "none"}, "notes_on_the_results": {"notes": ["The conductivity would be 15% higher without four-phonon scattering, and unchanged in the relaxation-time approximation.", "Our own correction for the longest sound waves, which phono3py's mesh samples poorly, gives 15% of the conductivity.", "Tunnelling isn't calculated again for the mean values without four-phonon scattering, with one isotope of each element and in grains, but is held at 0.31 W/(m K).", "By the fitted force constants, the lowest optical mode at Γ is 98 cm⁻¹, moving the atoms mostly along a, with 53% of its kinetic energy on P (37% on P1 and 16% on P2) and 38% on Mg; and the lowest mode of the waves that double the cell, at q = (0, 0, 1/2), is 76 cm⁻¹, moving the atoms mostly along a, with 55% of its kinetic energy on P (31% on P1 and 24% on P2), 27% on Mg and 18% on Si.", "A separate calculation of its harmonic spectrum, by frozen waves, found no imaginary mode at its own wavevectors."]}, "run_times": {"this_property": ["Drawing of randomly displaced supercells: 2 s on 4 vCPUs (AMD EPYC).", "r²SCAN single point, 90 runs: from 7 s (64 atoms, 4 k-points) to 28 s (80 atoms, 2×2×2 k-mesh) on 16 vCPUs (AMD EPYC), summing to 20 min.", "r²SCAN DFPT permittivity and Born charges with their ground state (16 atoms, 48 k-points, 180-point k-mesh for the density and further k-points of its own for the field's response): 44 s on 16 vCPUs (AMD EPYC).", "phono3py and FourPhonon, phonon Boltzmann transport with three-phonon scattering and randomly sampled four-phonon processes, after a fit of force constants to given forces (16 atoms, 441 three-phonon q-points): 2.9 min on 16 vCPUs (Intel Xeon).", "Together these used 6.3 vCPU-hours."]}}